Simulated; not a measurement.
{"formula": "K2Hg2(SO3)Cl4", "space_group": "P2_1/m", "property": "electronic permittivity and Born charges", "method": {"name": "HSE06 perturbation theory, with the ions held, on the structure from r²SCAN", "program": "dft", "known_error": "In our tests of HSE06 on 19 crystals without moments, the electronic permittivity was typically 2% from the measured one, and at worst 35% too low."}, "notes": ["The indices and the reflectance, at normal incidence, hold well below the gap and above the vibrations, and the polarisability is by Clausius and Mossotti's relation. A single permittivity is a mean over directions, and the single index and the reflectance follow from the mean electronic permittivity. The principal indices are listed lowest first, and the birefringence is their spread.", "Tensors have x along a and y in the plane of a and b, and a Born tensor is that of the atom at its site's listed position, with a row for each direction of the field. An element's sites are numbered in the structure's order.", "The structure's stability wasn't tested in HSE06.", "The values leave out spin–orbit coupling.", "The remaining notes are on the crystal's structure and ground state.", "The gap in r²SCAN is typically 20 to 30% too narrow, by our tests."], "values": {"electronic_permittivity": 3.06, "refractive_index": 1.75, "principal_refractive_indices": [1.704, 1.708, 1.835], "birefringence": 0.131, "reflectance_below_the_gap": 0.074, "electronic_polarisability_Å3_per_formula_unit": 26.9, "electronic_permittivity_tensor": [[2.92, 0, 0.09], [0, 2.92, 0], [0.09, 0, 3.35]], "born_charges_e": [{"site": "K1", "mean": 1.29, "tensor": [[1.26, 0, 0], [0, 1.22, 0], [-0.16, 0, 1.38]]}, {"site": "K2", "mean": 1.35, "tensor": [[1.23, 0, 0.04], [0, 1.27, 0], [0.17, 0, 1.53]]}, {"site": "Hg1", "mean": 1.83, "tensor": [[2.03, 0, 0.06], [0, 1.89, 0], [0, 0, 1.58]]}, {"site": "Hg2", "mean": 2.09, "tensor": [[2.09, 0, 0.16], [0, 2.23, 0], [0.12, 0, 1.95]]}, {"site": "O1", "mean": -1.6, "tensor": [[-2.04, 0, -0.53], [0, -0.78, 0], [-1.13, 0, -1.96]]}, {"site": "O2", "mean": -1.6, "tensor": [[-1.11, -0.44, 0.22], [-0.44, -1.68, 0.49], [0.32, 0.76, -2.0]]}, {"site": "S", "mean": 2.97, "tensor": [[2.51, 0, 0.06], [0, 2.45, 0], [0.45, 0, 3.95]]}, {"site": "Cl1", "mean": -1.55, "tensor": [[-2.1, 0, 0.32], [0, -1.81, 0], [0.43, 0, -0.72]]}, {"site": "Cl2", "mean": -0.86, "tensor": [[-0.74, 0, 0.04], [0, -0.74, 0], [-0.15, 0, -1.11]]}, {"site": "Cl3", "mean": -0.98, "tensor": [[-1.04, 0, -0.26], [0, -0.76, 0], [-0.17, 0, -1.15]]}, {"site": "Cl4", "mean": -1.34, "tensor": [[-0.98, 0, -0.32], [0, -1.61, 0], [-0.21, 0, -1.45]]}]}, "structure": {"cell": {"a": 9.612, "b": 5.997, "c": 10.253, "beta": 110.57}, "sites": [["K", "2e", 0.1014, 0.25, 0.1776], ["K", "2e", 0.628, 0.25, 0.9444], ["Hg", "2e", 0.0857, 0.25, 0.6336], ["Hg", "2e", 0.613, 0.25, 0.4723], ["O", "2e", 0.3521, 0.25, 0.9184], ["O", "4f", 0.1384, 0.0471, 0.9331], ["S", "2e", 0.1905, 0.25, 0.8823], ["Cl", "2e", 0.3382, 0.25, 0.5325], ["Cl", "2e", 0.4793, 0.25, 0.2311], ["Cl", "2e", 0.7769, 0.25, 0.7085], ["Cl", "2e", 0.9185, 0.25, 0.391]], "relaxed_in": "r²SCAN", "starting_structure": "a calculated one from the Materials Project"}, "ground_state": {"method": "r²SCAN", "program": "dft", "energy_above_hull_meV_per_atom": 36, "magnetic_order": "none"}, "run_times": {"this_property": ["HSE06 single point (24 atoms, 9 k-points): 19 s on 16 vCPUs (AMD EPYC).", "HSE06 DFPT permittivity and Born charges with their ground state (24 atoms, 9 k-points, further k-points of its own for the field's response): 2.8 min on 32 vCPUs (Intel Xeon).", "Together these used 96 vCPU-minutes."]}}